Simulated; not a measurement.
{"formula": "VIrGe", "space_group": "F-43m", "property": "Mössbauer parameters", "of": {"nucleus": "193Ir"}, "method": {"name": "r²SCAN", "program": "dft", "known_error": "In our tests its isomer shifts missed 7 measured ones by 0.12 mm/s on average, of a range of 2.5, but none was in an alloy."}, "notes": ["The parameters are for atoms at rest. They are calculated with harder PAW data than usual. Velocities are for the γ ray of 73 keV.", "The isomer shift is against Ir metal, from the density at the nucleus by a straight line that is fitted to the measured shifts of 7 sites. So few sites make the known error itself unsure, and five of them are complex ions, which we calculated in salts of our own choice.", "The line was fitted to shifts from −2.26 to +0.26 mm/s, so one outside that range may be further off.", "The values leave out spin–orbit coupling.", "The remaining notes are on the crystal's structure and ground state.", "In an intermetallic compound, boride, carbide or silicide of a transition metal, the gap in r²SCAN can be too wide as well as too narrow."], "structure": {"cell": {"a": 5.797}, "sites": [["V", "4a", 0, 0, 0], ["Ir", "4c", 0.25, 0.25, 0.25], ["Ge", "4b", 0.5, 0.5, 0.5]], "relaxed_in": "r²SCAN", "starting_structure": "a calculated one from the Alexandria database"}, "values": {"sites": {"Ir": {"isomer_shift_mm_per_s": 1.41, "quadrupole_splitting_mm_per_s": 0}}}, "ground_state": {"method": "r²SCAN", "program": "dft", "energy_above_hull_meV_per_atom": 0, "magnetic_order": "none"}, "notes_on_the_results": {"notes": ["By Löwdin's projections, Ir's d orbitals hold 7.98 electrons. These counts move charge from anions to cations, so they compare only between sites with like neighbours, and to about 0.03 electron."]}, "run_times": {"this_property": ["r²SCAN single point with electric field gradients (3 atoms, 9×9×9 k-mesh, 800 eV cutoff): 8 s on 4 vCPUs (AMD EPYC).", "r²SCAN single point (3 atoms, 9×9×9 k-mesh): 3 s on 4 vCPUs (Intel Xeon).", "Together these used 44 vCPU-seconds."]}}